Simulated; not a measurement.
{"formula": "LiNpSn2Br8", "space_group": "P2/m", "property": "band gap", "method": {"name": "HSE06, without phonons or spin–orbit coupling", "program": "dft", "known_error": "We have no test on such magnets, and in our tests on four magnetic dioxides of actinides HSE06 missed the measured gap by 0.3 eV on average."}, "notes": ["The least direct gap is taken within one spin.", "HSE06 with spin–orbit coupling isn't set up here for magnets.", "Spin–orbit coupling, which is left out, splits a partly filled f shell, and may change this gap markedly.", "Coordinates of k are in the reciprocal axes of the conventional cell.", "The remaining notes are on the crystal's structure and ground state.", "A partly filled 5f shell has several states in r²SCAN, and a calculation can end in one that is up to 0.1 eV per atom above the lowest, with another gap and another ranking of the magnetic orders.", "The ground state's moments on neptunium are the spins alone, without the orbital moments that spin–orbit coupling brings. The real moments on neptunium, and their order, may be quite different, or they may vanish.", "r²SCAN puts the filled 5f levels of neptunium too high and the empty ones too low, so the real gap may be much wider than r²SCAN's, as it was by 1.5 to 2 eV in our tests of three dioxides.", "r²SCAN+rVV10 can choose the wrong magnetic order, or give one to a crystal that really has none."], "caution": "Some of these results are doubtful; see the notes after them.", "structure": {"cell": {"a": 6.582, "b": 8.445, "c": 7.06, "beta": 91.78}, "sites": [["Li", "1a", 0, 0, 0], ["Np", "1b", 0, 0.5, 0], ["Sn", "2l", 0.5, 0.2369, 0.5], ["Br", "2m", 0.2492, 0, 0.6587], ["Br", "2n", 0.2326, 0.5, 0.6612], ["Br", "4o", 0.2409, 0.2355, 0.1445]], "relaxed_in": "r²SCAN+rVV10", "starting_structure": "a calculated one from the Alexandria database"}, "values": {"band_gap_eV": 3.17, "gap_type": "indirect", "valence_top_at": "zone-boundary point k = (0, 0, 0.5)", "conduction_bottom_at": "zone-boundary point k = (0.5, 0, 0)", "least_direct_gap_eV": 3.22, "least_direct_gap_at": "zone-boundary point k = (0, 0, 0.5)", "band_gap_with_spin_orbit_eV": null}, "ground_state": {"method": "r²SCAN+rVV10", "program": "dft", "energy_above_hull_meV_per_atom": 69, "band_gap_eV": 1.8, "magnetic_order": "ferromagnetic", "kind_of_order_is_decided_in_this_method": false}, "notes_on_the_results": {"notes": ["Both edges belong to the majority spin.", "HSE06's state is the lower of two that were found with the d or f orbitals filled differently, by 2 meV per atom.", "The remaining notes are on the crystal's structure and ground state.", "The magnetic order is undecided, since the states that were compared may fill their orbitals differently."]}, "run_times": {"this_property": ["HSE06 single point with band energies, 2 runs (12 atoms, 24 k-points, bands at 6 k-points, spin-polarised): 12 to 14 min each on 16 vCPUs (AMD EPYC).", "PBEsol+U single point, 2 runs (12 atoms, 8 k-points, spin-polarised): 12 to 87 s each on 4 vCPUs (Intel Xeon).", "PBEsol+U search for the lowest filling of the orbitals (12 atoms, 8 k-points, spin-polarised, light settings): 95 s on 4 vCPUs (Intel Xeon).", "Together these used 7.1 vCPU-hours."]}}